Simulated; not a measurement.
{"property": "binding energies and charge levels of a defect pair", "host": "quartz-type GeO₂", "formula": "GeO2", "space_group": "P3_121", "defect": "P on a site of Ge next to an interstitial H", "symbol": "P_Ge–H_i", "method": "The defects' values and the gaps are calculated by DFT, and not measured. The main ones are the hybrid HSE06's, with PBE0's and r²SCAN's beside them where those were obtained. The program is the DFT code, a plane-wave PAW code, at 420 eV, with one mean-value k-point in each supercell. In every functional the cell is held at r²SCAN's lattice, and the host's sites and the distances between them are r²SCAN's. At each charge r²SCAN relaxed many starts in the small cell (sites, bonds made or broken, spins and random moves), and the best of those in the main cell. HSE06 then relaxed the best few at the charges that might be stable, with further starts where a carrier might settle on one atom. PBE0, whose gap is wider, relaxed HSE06's lowest states again. Charged cells have Kumagai and Oba's correction (Phys. Rev. B 89, 195205), by our own code, with the static permittivity. Band edges are the perfect crystal's in the same functional, a hybrid's from a coarse mesh plus r²SCAN's change to a fine one, and they aren't shifted to the measured gap. A hybrid's band edges have the atoms where its own relaxed perfect supercell has them. As a check of the size, r²SCAN's lowest structures were relaxed again in the large cell. There is no spin–orbit coupling, dispersion term or vibrational energy. Each run's spin is collinear and fixed. Open shells with no net spin were tried only on dangling bonds in a covalent crystal, or where some moments had turned over by themselves. Holes on separate anions were mostly tried only with parallel spins, so their net spin is undecided.", "known_error": "Against 60 measured levels of pairs, most of them in Si and none a deep one in an oxide, this method's HSE06 missed by 0.09 eV on average and by at most 0.42, so close levels or spins may be in the wrong order, and 14 of the 60 came out metastable or at or beyond a band's edge. Against 18 measured binding energies HSE06 missed by 0.21 eV on average and by at most 0.74, nearly always binding too strongly. Other functionals' values weren't checked against measurements. Levels in wide-gap oxides and nitrides are probably less sure, since they move with the share of exact exchange. The large cell moved about 95% of r²SCAN's levels and bindings by 0.09 eV or less, though it tends to move a layered host's further. Searching 61 defects again, with three times the random moves, found a lower state in HSE06 for 5 of them, by 0.2 to 0.5 eV, and at 7 of 183 stable charges.", "definitions": "The two parts are nearest neighbours of their kinds of site, and an interstitial lies beside its partner or on an atom beside it. A binding energy is the separate parts' energy less the pair's, so it's positive where they attract. At a fixed charge the parts share it in the cheapest way that their counted states allow, which may leave a hole (h⁺) or an electron (e⁻) to the crystal. At a given Fermi level each has its own stable charge, and electrons come and go at that level. A neutral defect is the lowest of its neutral state and its charged ones with their carriers given to the crystal, at the band's edge or self-trapped. Each charge has the lowest sites, shape and spin that were found for it, so a level may join states on unlike sites. Levels are thermodynamic. Stable charges, structures and unlabelled values are HSE06's. A level at or just beyond an edge is of a localised state, and may lie inside the real gap, above all where HSE06's is too narrow. Another functional's values are for the same charges, from its own valence band, and may lie outside its own gap. They're left out where no such state was obtained in it, or its lowest isn't counted. A state isn't counted if a carrier has over 30% of its weight spread on the far half of the atoms, so shallow, hydrogen-like levels are missing, and such a donor or acceptor shows as charged across the gap. Nor is one in which the host breaks down at an extreme charge, by joining its anions with more holes than the parts bring or by further atoms leaving their sites, though most that have a milder charge's shape do count, as do most pairs with v_O at +2. Such states weren't searched in full. A state's energy is its cell's less the perfect cell's, with its electrons exchanged at the valence band's top and no reservoir for its atoms. Its nearest atoms are in Å from its middle. An atom's moment is the spin in its share of the cell, which can be a neighbour's dangling bond's. A small v is a vacancy.", "notes_with_values_in_HSE06_unless_they_name_another_method": ["Some of these results are doubtful; see the notes after them."], "band_gap_eV": {"HSE06": 5.55, "PBE0": 6.29, "r2SCAN": 4.22}, "binding_energies": {"at_fixed_charge": [{"reaction": "P_Ge(+1) + H_i(+1) → P_Ge–H_i(+2)", "binding_eV": {"HSE06": -0.73, "PBE0": -0.73, "r2SCAN": -0.72, "r2SCAN_in_the_large_cell": -0.73}}, {"reaction": "P_Ge(+1) + H_i(-1) → P_Ge–H_i(0)", "binding_eV": {"HSE06": 1.01, "PBE0": 1.01, "r2SCAN": 1.0, "r2SCAN_in_the_large_cell": 1.02}}], "by_fermi_level_in_HSE06": [{"fermi_level": "the host's own trapped hole's", "reaction": "P_Ge(+1) + H_i(+1) → P_Ge–H_i(+2)", "binding_eV": {"HSE06": -0.73}}, {"fermi_level": "mid-gap", "reaction": "P_Ge(+1) + H_i(+1) → P_Ge–H_i(+2)", "binding_eV": {"HSE06": -0.73}}, {"fermi_level": "the conduction band's bottom", "reaction": "P_Ge(-1) + H_i(-1) → P_Ge–H_i(0) + 2 e⁻", "binding_eV": {"HSE06": 0.63}}], "between_neutral_defects_in_HSE06": {"binding_eV": {"HSE06": 2.12}, "with_their_carriers_in_the_crystal": ["P_Ge(+1)"]}}, "stable_charges_in_HSE06": [2, 0], "charge_transition_levels": [{"transition": "(+2/0)", "above_valence_band_eV": {"HSE06": 3.94, "PBE0": 4.33, "r2SCAN": 2.98, "r2SCAN_in_the_large_cell": 2.96}, "below_conduction_band_in_HSE06_eV": 1.61}], "levels_of_metastable_charges_between": [{"transition": "(+2/+1)", "above_valence_band_eV": {"HSE06": 4.34, "r2SCAN": 3.34}, "below_conduction_band_in_HSE06_eV": 1.21}, {"transition": "(+1/0)", "above_valence_band_eV": {"HSE06": 3.54, "r2SCAN": 2.62}, "below_conduction_band_in_HSE06_eV": 2.01}], "parts_alone": {"P_Ge": {"stable_charges_in_HSE06": [1, -1], "charge_transition_levels": [{"transition": "(+1/-1)", "above_valence_band_eV": {"HSE06": 5.36, "PBE0": 5.75, "r2SCAN": 4.36, "r2SCAN_in_the_large_cell": 4.37}, "below_conduction_band_in_HSE06_eV": 0.19}], "levels_of_metastable_charges_between": [{"transition": "(0/-1)", "above_valence_band_eV": {"HSE06": 4.24, "r2SCAN": 3.3}, "below_conduction_band_in_HSE06_eV": 1.31}]}, "H_i": {"stable_charges_in_HSE06": [1, -1], "charge_transition_levels": [{"transition": "(+1/-1)", "above_valence_band_eV": {"HSE06": 4.81, "PBE0": 5.2, "r2SCAN": 3.84, "r2SCAN_in_the_large_cell": 3.84}, "below_conduction_band_in_HSE06_eV": 0.74}], "levels_of_metastable_charges_between": [{"transition": "(+1/0)", "above_valence_band_eV": {"HSE06": 5.18, "PBE0": 5.57, "r2SCAN": 4.15, "r2SCAN_in_the_large_cell": 4.14}, "below_conduction_band_in_HSE06_eV": 0.37}, {"transition": "(0/-1)", "above_valence_band_eV": {"HSE06": 4.44, "PBE0": 4.83, "r2SCAN": 3.52, "r2SCAN_in_the_large_cell": 3.53}, "below_conduction_band_in_HSE06_eV": 1.11}]}}, "states": [{"method": "HSE06", "charge": 2, "stable_for_fermi_levels_eV": [0.0, 3.94], "net_spin_μB": 0, "structure": "One P lies on a 4-fold site of Ge, with 4 O at 1.53 to 1.55 Å. One H lies between the sites, with 1 O at 0.97 Å. Those two atoms are 2.70 Å apart.", "energy_eV": {"HSE06": 3515.808}, "of_which_Kumagai_Oba_correction_eV": 0.999, "nearest_atoms": ["P -1.08 -0.19 -0.79", "H 1.08 0.19 0.79", "O 1.47 0.59 1.59", "O -1.87 -0.70 -1.99", "O -1.59 1.14 -0.26", "O -1.11 -1.19 0.39", "O 0.40 0.00 -1.22", "Ge 2.54 2.04 1.06", "Ge 1.49 -0.58 3.06"], "next_state_found": {"method": "HSE06", "higher_by_eV": {"HSE06": 0.15}, "net_spin_μB": 0, "structure": "One Ge lies between the sites, with 4 O at 1.70 to 1.92 Å. One P lies on a 4-fold site of Ge, with 4 O at 1.52 to 1.55 Å. One H lies between the sites, with 1 O at 0.97 Å. A 4-fold site of Ge is empty, 1.31 Å from the Ge, 3.30 Å from the P and 1.88 Å from the H."}}, {"method": "HSE06", "charge": 1, "stable_for_fermi_levels_eV": null, "net_spin_μB": 1, "structure": "One Ge lies between the sites, with 3 O at 1.77 to 1.81 Å. One H lies between the sites, with 1 O at 1.01 Å. One P lies on a 4-fold site of Ge, with 4 O at 1.51 to 1.54 Å. A 4-fold site of Ge is empty, 1.14 Å from the Ge, 1.54 Å from the H and 3.31 Å from the P. Its largest moments, in μB, are 0.49 on Ge, 0.12 on O and 0.10 on O.", "energy_eV": {"HSE06": 3520.146}, "of_which_Kumagai_Oba_correction_eV": 0.198}, {"method": "HSE06", "charge": 0, "stable_for_fermi_levels_eV": [3.94, 5.55], "net_spin_μB": 0, "structure": "One O lies between the sites, with 2 Ge at 1.76 to 1.82 Å. One H lies between the sites, with 1 O at 0.97 Å. One P lies 0.30 Å from a 4-fold site of Ge, with 4 O at 1.51 to 1.55 Å. A 2-fold site of O is empty, 1.64 Å from the O, 3.41 Å from the H and 3.69 Å from the P. Of the host's other atoms, these have drawn together: Ge–Ge from 3.16 to 2.53 Å.", "energy_eV": {"HSE06": 3523.686}, "of_which_Kumagai_Oba_correction_eV": 0, "nearest_atoms": ["O 0.07 0.60 -0.47", "H 0.91 -2.37 -1.11", "P 0.48 1.76 2.09", "O 0.93 -1.42 -1.32", "Ge -0.77 -0.54 -1.61", "Ge -2.88 -0.26 -0.25", "O 1.66 1.32 1.27", "O 1.04 2.33 3.42", "O -0.43 2.81 1.43", "O -0.48 0.61 2.50", "Ge 1.58 -0.15 0.04", "O 0.99 -4.22 -0.63"], "next_state_found": {"method": "HSE06", "higher_by_eV": {"HSE06": 0.07}, "net_spin_μB": 0, "structure": "One O lies between the sites, with 1 P at 1.55 Å, 1 Ge at 1.80 Å and 1 H at 2.05 Å. One O lies between the sites, with 1 P at 1.49 Å, 1 Ge at 2.08 Å and 6 O at 2.38 to 2.63 Å. One P lies 0.90 Å from a 4-fold site of Ge, with 4 O at 1.49 to 1.56 Å. One H lies between the sites, with 1 Ge at 1.49 Å. A 2-fold site of O is empty, 1.71 Å from the O, 3.84 Å from the O and 2.58 Å from the P. A 2-fold site of O is empty, 1.13 Å from the O, 1.36 Å from the O and 1.30 Å from the P. The two empty sites are 2.79 Å apart."}}, {"method": "HSE06", "charge": -1, "stable_for_fermi_levels_eV": null, "net_spin_μB": 1, "structure": "One O lies between the sites, with 1 P at 1.51 Å, 1 H at 1.88 Å, 1 Ge at 2.14 Å and 3 O at 2.44 to 2.53 Å. One O lies between the sites, with 1 P at 1.50 Å, 1 Ge at 2.02 Å and 5 O at 2.43 to 2.60 Å. One P lies 0.77 Å from a 4-fold site of Ge, with 4 O at 1.50 to 1.58 Å. One H lies between the sites, with 1 Ge at 1.49 Å. A 2-fold site of O is empty, 1.46 Å from the O, 3.75 Å from the O and 2.47 Å from the P. A 2-fold site of O is empty, 1.34 Å from the O, 1.33 Å from the O and 1.39 Å from the P. The two empty sites are 2.79 Å apart. Its largest moments, in μB, are 0.44 on Ge and 0.12 on O.", "energy_eV": {"HSE06": 3529.873}, "of_which_Kumagai_Oba_correction_eV": 0.251}, {"method": "HSE06", "charge": -2, "stable_for_fermi_levels_eV": null, "net_spin_μB": 0, "structure": "One O lies 0.97 Å from a 4-fold site of Ge, with 1 P at 1.48 Å, 1 H at 2.28 Å, 1 Ge at 2.36 Å and 5 O at 2.47 to 2.81 Å. One O lies between the sites, with 1 P at 1.52 Å, 1 Ge at 2.05 Å and 5 O at 2.41 to 2.60 Å. One P lies 0.82 Å from a 4-fold site of Ge, with 4 O at 1.48 to 1.60 Å. One H lies between the sites, with 1 Ge at 1.49 Å. A 2-fold site of O is empty, 1.31 Å from the O, 3.59 Å from the O and 2.53 Å from the P. A 2-fold site of O is empty, 2.09 Å from the O, 1.17 Å from the O and 1.66 Å from the P. The two empty sites are 2.79 Å apart.", "energy_eV": {"HSE06": 3535.669}, "of_which_Kumagai_Oba_correction_eV": 0.99}], "search": {"charges_tried": [-2, -1, 0, 1, 2], "r2SCAN_relaxations_in_the_small_cell": 340, "r2SCAN_relaxations_in_the_main_cell": 34, "HSE06_relaxations": 14}, "host_crystal": {"lattice": "relaxed in r²SCAN", "primitive_cell_Å": ["4.9865 0.0000 0.0000", "-2.4932 4.3184 0.0000", "0.0000 0.0000 5.6772"], "atoms_Å": ["Ge 2.2495 0.0000 1.8924", "Ge -1.1247 1.9481 3.7848", "Ge 1.3685 2.3703 0.0000", "O -1.2737 3.0090 2.4028", "O 0.5242 1.7109 4.2952", "O 0.7495 3.9169 0.5104", "O 3.2427 0.4015 3.2744", "O 1.2196 1.3094 1.3820", "O 3.0174 2.6075 5.1668"], "static_permittivity_in_r2SCAN_xx_yy_zz": [5.9, 5.9, 6.0], "supercells": {"small": {"atoms": 72, "nearest_image_Å": 10.3}, "main": {"atoms": 126, "nearest_image_Å": 12.4, "matrix": [[0, 1, -2], [2, -1, 0], [-3, -2, 0]], "k_point": [0.23, 0.353, -0.208]}, "large": {"atoms": 270, "nearest_image_Å": 16}}}, "notes_on_the_results": {"notes_with_values_in_HSE06_unless_they_name_another_method": ["P_Ge–H_i(0) has more of the host's atoms off their sites than at +2, so its further carriers may be held by the rearranged host as much as by the defect.", "P_Ge(-1) has more of the host's atoms off their sites than at +1, so its further carriers may be held by the rearranged host as much as by the defect.", "H_i(-1) has more of the host's atoms off their sites than at +1, so its further carriers may be held by the rearranged host as much as by the defect.", "In HSE06 the host traps a hole by itself, 0.04 eV from the band's edge, so a further one that a defect holds no more than 0.05 eV deeper isn't counted."]}, "run_times": ["search of many r²SCAN relaxations, four at a time, in the small cell, 9 runs (72 to 73 atoms): 852 to 1,938 s each on 16 vCPUs (AMD EPYC).", "r²SCAN relaxation, in the main cell, 35 runs: 32 to 205 s each on 8 vCPUs (AMD EPYC, Intel Xeon).", "HSE06 band edges, in the primitive cell (9 atoms): 16 s on 32 vCPUs (AMD EPYC).", "r²SCAN band edges, in the primitive cell, 2 runs (9 atoms): 5 to 15 s each on 32 vCPUs (AMD EPYC).", "HSE06 relaxation, in the main cell, 15 runs: 5 to 15 s each on one H100.", "r²SCAN relaxation, in the large cell, 3 runs: 4 to 7 s each on one H100.", "PBE0 relaxation, in the main cell, 3 runs: 5 to 6 s each on one H100.", "PBE0 band edges, in the primitive cell (9 atoms): 15 s on 32 vCPUs (AMD EPYC).", "HSE06 band edges, in the primitive cell (9 atoms): 63 s on 16 vCPUs (Intel Xeon).", "PBE0 band edges, in the primitive cell (9 atoms): 44 s on 16 vCPUs (Intel Xeon)."]}